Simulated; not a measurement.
{"formula": "YSF", "space_group": "C2/m", "property": "band gap", "method": {"name": "HSE06, without phonons or spin–orbit coupling, but for the values that name the coupling", "program": "dft", "known_error": "In our tests on 150 semiconductors to which it gave 1 to 4 eV, HSE06 missed the measured gap by 0.3 eV on average, and was up to about 1 eV too narrow in ionic ones."}, "notes": ["Coordinates of k are in the reciprocal axes of the conventional cell."], "caution": "The crystal's structure or ground state is in some doubt; see the notes after the results.", "values": {"band_gap_eV": 3.93, "gap_type": "direct", "valence_top_at": "zone-boundary point k = (1, 0, 0)", "conduction_bottom_at": "zone-boundary point k = (1, 0, 0)", "least_direct_gap_eV": 3.93, "band_gap_with_spin_orbit_eV": 3.93}, "structure": {"cell": {"a": 9.191, "b": 3.932, "c": 6.689, "beta": 105.28}, "sites": [["Y", "4i", 0.199, 0, 0.2472], ["S", "4i", 0.109, 0, 0.8247], ["F", "4i", 0.3397, 0, 0.5886]], "relaxed_in": "r²SCAN", "starting_structure": "a calculated one from the Alexandria database"}, "ground_state": {"method": "r²SCAN", "program": "dft", "energy_above_hull_meV_per_atom": 70, "band_gap_eV": 3.3, "magnetic_order": "none"}, "notes_on_the_results": {"notes": ["Spin–orbit coupling doesn't change the gap in r²SCAN on this structure, and so is taken not to change HSE06's.", "The remaining notes are on the crystal's structure and ground state.", "The crystal lies 70 meV per atom above another structure of this formula, one from the Materials Project in space group P4/nmm."]}, "run_times": {"this_property": ["HSE06 single point with band energies (6 atoms, 50 k-points, bands at 3 k-points): 8 s on 16 vCPUs (Intel Xeon).", "r²SCAN+SOC single point with band energies (6 atoms, 100 k-points, with a search for the band edges over many further k-points): 7 s on 16 vCPUs (Intel Xeon).", "Together these used 4.0 vCPU-minutes.", "Of these, the runs added for a study of the band edges with spin–orbit coupling (methods run: r²SCAN+SOC) used 1.9 vCPU-minutes.", "A calculation may also rest on runs that weren't added for it."]}}